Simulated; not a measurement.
{"formula": "La4Ni2Al5", "space_group": "P2/m", "property": "optical response and colour of a metal", "method": {"name": "r²SCAN", "program": "dft", "known_error": "In our tests on 21 metals, its reflectance near 633 nm missed the measured one by 4 percentage points in the median, but by 19 to 28 in copper, TiN and AuAl₂, and in an earlier test by 38 in VN."}, "notes": ["The spectrum is that of independent particles, without local fields or spin–orbit coupling. The free electrons' damping isn't calculated, but taken as 0.1 eV. The transitions between bands are smeared by 0.1 eV, and their lifetimes, which would smooth peaks and dips, are left out.", "A reflectance is a flat surface's at normal incidence, and the colour is that of its mirror reflection in daylight. They and ε are means over polarisations. The film is free-standing and has that mean ε, and the sunlight is AM1.5G. The sphere is far smaller than the wavelength, and a value for a range is a mean over photon energy.", "r²SCAN misplaces the f levels of La, so the transitions from or to them are unreliable.", "The lowest plasmon is taken as the first energy at which ε₁ rises through zero with an ε₂ under 2, or under 5 if that zero is sharp. The strongest peak of energy loss can lie far higher. Over 8 eV ε₁ often grazes zero, so the plasmon can be many eV wide, and another zero could have counted. Its energy hasn't been tested against measurement."], "caution": "The crystal's structure or ground state is in some doubt; see the notes after the results.", "values": {"unscreened_plasma_energy_of_free_electrons_eV": 3.38, "least_unscreened_plasma_energy_over_polarisations_eV": 2.58, "polarisation_of_plasmon_and_onset": "in the direction in which the crystal conducts best", "lowest_plasmon_eV": 12.53, "interband_onset_eV": null, "reflectance_percent": {"450 nm": 52, "550 nm": 56, "633 nm": 58, "650 nm": 58}, "permittivity_at_633_nm": {"ε1": -4.9, "ε2": 18}, "interband_ε2": {"0.5 eV": 94, "0.75 eV": 59, "1 eV": 40, "1.25 eV": 29, "1.5 eV": 24, "2 eV": 18, "3 eV": 12, "5 eV": 6.3}, "plasmonic_quality_−ε1/ε2_at_633_nm": 0.27, "colour_CIELAB": {"L*": 80, "a*": 0, "b*": 3, "C*": 3}, "sunlight_absorbed_by_an_opaque_piece_percent": 38, "daylight_through_a_10_nm_film_percent": 26, "width_of_hyperbolic_range_eV": 0.0, "absorption_of_a_small_sphere_in_water_um2_per_um3": {"400 to 700 nm": 18, "700 to 1350 nm": 5.2}, "mean_interband_ε2_from_800_to_2500_nm": 45}, "structure": {"cell": {"a": 7.263, "b": 3.809, "c": 9.458, "beta": 93.17}, "sites": [["La", "2m", 0.2582, 0, 0.5522], ["La", "2m", 0.3394, 0, 0.1316], ["Ni", "2n", 0.4306, 0.5, 0.3573], ["Al", "1b", 0, 0.5, 0], ["Al", "2n", 0.0611, 0.5, 0.2968], ["Al", "2n", 0.2881, 0.5, 0.8339]], "relaxed_in": "r²SCAN", "starting_structure": "a guess, made by putting other elements into a known structure and scaling its cell"}, "ground_state": {"method": "r²SCAN", "program": "dft", "energy_above_hull_meV_per_atom": 237, "magnetic_order": "none"}, "notes_on_the_results": {"notes": ["The free electrons' plasma energy is 3.38 eV (4.2 along b, 3.1 at 10° from a and 2.6 at 13° from c). The plasmon is given for light polarised in the direction in which the crystal conducts best. With the transitions between bands, the lowest plasmon lies at 12.53 eV, where that polarisation's ε₁ rises through zero and ε₂, with the free electrons' part, is 0.40.", "For light polarised in the direction in which the crystal conducts best, the ε₂ of the transitions between bands is already over 1 at 0.3 eV, the lowest energy that is looked at, so no onset is given. A clear window, in which it stays under 1 just above the plasmon, is looked for only where the plasmon lies under 5 eV.", "At 633 nm, depending on the polarisation, the reflectance runs from 55 to 60%, a contrast of 5 points.", "The absorption of a small sphere of it in water has no strong, clear peak between 0.5 and 5 eV, but rises to 84 μm² per μm³ by 5 eV. The sphere's plasmon needs ε₁ near −3.5 and a small ε₂.", "From 0.31 eV to 0.49 eV, ε₁ is negative for one polarisation and positive for another. But to count as hyperbolic it has to be larger in size than ε₂ in both, and no such range is 0.05 eV wide. Within that stretch it comes nearest at 0.40 eV, where ε is −88 + 109i along b and 14 + 130i along c.", "The remaining notes are on the crystal's structure and ground state.", "The crystal's relaxation moved far from the starting structure."]}, "run_times": {"this_property": ["r²SCAN single point with independent-particle optics (11 atoms, 240 k-points, 120-point k-mesh for the optics, 182 bands, k·p interpolation between the k-points): 50 s on 16 vCPUs (AMD EPYC)."]}}